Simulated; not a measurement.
{"formula": "LaGd2Mg3Ir2Pt", "space_group": "Amm2", "property": "Bader charges", "method": {"name": "r²SCAN, with Bader's analysis of the density", "program": "our DFT code", "known_error": "In our tests on over 100 crystals, our DFT code's and VASP's mean charges of an element differed by 0.01 e in the median, and by about 0.3 e at most, in perchlorates, where our DFT code's match a calculation with all the electrons."}, "notes": ["A Bader charge is not an oxidation state: in a salt it's usually smaller, and in an alloy it also counts how the atoms share the space.", "Our own script averages the atoms' charges, and gives any maximum of the density on a bond between two like atoms of a non-metal or metalloid to those atoms.", "Electrons between the atoms, as in an electride, count as an atom's unless the density has a maximum there.", "The values leave out spin–orbit coupling.", "The remaining notes are on the crystal's structure and ground state.", "r²SCAN can choose the wrong magnetic order in a metal."], "structure": {"cell": {"a": 4.076, "b": 12.758, "c": 7.45}, "sites": [["La", "2a", 0, 0, 0], ["Gd", "4d", 0, 0.2078, 0.371], ["Mg", "2b", 0.5, 0, 0.3394], ["Mg", "4e", 0.5, 0.1233, 0.6967], ["Ir", "4e", 0.5, 0.1692, 0.0764], ["Pt", "2a", 0, 0, 0.5713]], "relaxed_in": "r²SCAN", "starting_structure": "a calculated one from the Open Quantum Materials Database"}, "values": {"mean_charges_e": {"La": 1.31, "Gd": 1.45, "Mg": 1.44, "Ir": -2.62, "Pt": -3.29}, "mean_basin_volumes_Å3": {"La": 22.1, "Gd": 18.6, "Mg": 7.1, "Ir": 35.8, "Pt": 41.5}}, "ground_state": {"method": "r²SCAN", "program": "our DFT code", "energy_above_hull_meV_per_atom": 0, "magnetic_order": "antiferromagnetic"}, "run_times": {"this_property": ["Our DFT code, r²SCAN single point with Bader charges (18 atoms, 240 k-points, spin-polarised): 41 s on 16 vCPUs (AMD EPYC)."]}}